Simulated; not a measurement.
{"title": "A matched pair for the selective deposition of Mo: MoCl₅, with CF₃C₂H₄SH as the inhibitor, on W(110) and on Si₃N₄", "precursor": "MoCl₅ [molybdenum pentachloride]", "inhibitor": "CF₃C₂H₄SH [3,3,3-trifluoropropanethiol]", "series": ["Selective deposition: MoCl₅ [molybdenum pentachloride], after each inhibitor, on two surfaces. The first is bare W(110), and the second is amorphous Si₃N₄ with 4.3 NH₂ and 4.3 NH per nm²"], "method": "Plane-wave PAW DFT, on periodic slabs. Learned potentials quenched any glass and proposed the poses and paths, and r²SCAN+rVV10 refined the lowest, so it gives the structures, bond lengths and charges. The other functionals' energies are single points on those structures, with hybrids only where the slab has a gap. A lower pose or path may exist, and only a few sorts of first reaction were searched. On a layer those were up to three sorts at what is left of the surface, and one attack on the inhibitor.", "known_errors": "Such calculations failed our test of whether they predict a measured selectivity. A kinetic rule, which we fixed beforehand, turned their energies into a call of growth on one surface, on the other, or with no selectivity. It was right for 22 of 50 published cases (44%), where always saying “no selectivity” is right for 25. Of the 25 selective cases it got 6 and had 3 backwards, and it called 9 of the other 25 selective. Where all the functionals agreed it was right for 19 of 38. On 24 further cases it got 11, as does that same guess. This tests the slabs, the energies and that rule together, and says nothing of any one energy's accuracy. The simpler comparisons of rates that are given here weren't tested themselves, and neither they nor the methods' agreement should be read as a forecast of whether or where a film grows. Each surface is one small, ideal patch, which is taken to stay as it is. A rate is that of the most reactive site that was found, however scarce, so a face with few such sites can seem as reactive as one with many. Steps, grain boundaries, dirt, later reactions, the precursor's decomposition in the gas and the growth of nuclei are left out, so a ratio of first steps' rates isn't a film's selectivity. This method's transition states missed our check against measurements: r²SCAN+rVV10 put 18 of 19, mostly of small molecules on silicon and metals, lower against the gas than experiments do, and was off by 0.38 eV on average (76% of their mean size, or 3.7 decades in a rate at 250 °C), and rev-vdW-DF2 by 0.30 eV (59%). A second check judged r²SCAN+rVV10's mean errors by pass marks that we fixed beforehand. Its measurements are mostly of small molecules, and its desorptions mostly of weakly bound ones, near 200 K. The 55 free-energy barriers to desorption from metals were 22% off, mostly too high, which passes, but is no better than guessing one value for all (rev-vdW-DF2 was 30% off, mostly too low, and misses). Without Au and Ag r²SCAN+rVV10's error is 32%, which would miss. The 31 on bare oxides and graphite were 18% off, which passes (rev-vdW-DF2 was 29% off, and misses). The 20 prefactors of desorption were 1.5 decades off, mostly too high, which only just passes, but is no better than guessing one value for all. The 16 free-energy barriers to a first reaction on metals were 26% off, mostly too low, which misses (rev-vdW-DF2 was 26% off, mostly too low, and misses). The 14 free-energy barriers to a layer's decomposition on metals were 51% off, mostly too high, which misses, and is no better than guessing one value for all (rev-vdW-DF2 was 50% off, and misses). The worst was four times too high, in a perfect layer that left its fragments no free site, and 3 more layers gave no value. The 10 chances that a precursor reacts at a collision were 4.2 decades off, too high in 8, which misses, and is no better than guessing one value for all (rev-vdW-DF2 was 4.0 decades off, too high in 8, and misses). About half of those references are our estimates from the dose that saturates a face, whereas the calculation is for its best site. The 12 chances that H₂ or CH₄ reacts at a collision with a metal were 1.6 decades off, too high in 12, which passes (rev-vdW-DF2 was 1.0 decades off, too high in 10, and passes). The 43 full layers' densities were 27% off, which misses. On metals the outcome was right for 42 of 43 molecules that react on heating, and 18 of 27 that leave whole, which misses. Another 5 of its slowest cases hadn't ended. No rate was checked for a precursor of Mo, Ru or Hf, on a native oxide, or for any precursor on a layer. The Si₃N₄ slab isn't in its lowest form. The values here count from the slab as it was prepared, unless they say otherwise.", "definitions": "Energies are electronic ones, in eV, with no zero-point term. A binding energy, a top and a reaction energy count from the surface and the molecule apart, and are negative where they lie lower. A reaction's top is its highest saddle, or what stands in for one, and its products may lie higher still. Its barrier is that top above the whole molecule's bound state, as it's given. No barrier was searched between that state and the gas or a path's start, so the desorption barrier is taken as the binding's size. A reaction's values are those of the site where its path was followed, and its product may lie lower at another. A table of the fastest reaction's rates takes each method's own fastest at each temperature. But on a layer each reaction's way in from the gas was followed too, and gives the top where it's the harder step. A layer's loss counts from the intact layer, with any co-reactant apart. It's that of one of the better-held molecules, so a weaker one may go sooner, and the last ones later. A method that has no value for it is given r²SCAN+rVV10's in the fates. Those and the uptakes are a freshly dosed layer's, before any co-reactant. A star marks what is bound to the surface, and ·H a molecule or ligand that has taken up a hydrogen.", "rates": {"about": "Rates are by transition-state theory, from each named method's energies on r²SCAN+rVV10's structures, with a value for each temperature. The spread is the range of the methods' logarithms. rev-vdW-DF2 and optB88-vdW are close kin, so their agreement shows little. Gases are ideal, with their translation, rigid rotation, symmetry number and spin. Calculated vibrations are r²SCAN+rVV10's harmonic ones, of the whole molecule and of the surface's light atoms that it engages. A small imaginary one counts as real, and any under 50 cm⁻¹ is raised to that. Vibrations from the clean face are r²SCAN+rVV10's harmonic ones for the same sort of state without the inhibitor, so they leave out any entropy that crowding takes. Estimated vibrations come from a rule of ours, which turns a gas's rigid motions into soft vibrations and is fitted to calculated ones, so their prefactors are only typical ones. On 919 calculated states, most of them outside that fit, it misses the free energy's thermal part by 12% on average (about 13-fold in a rate at 280 °C), and by far more with bulky ligands, so it's shifted to match a like calculated state where there is one. Every site is taken to cover 0.2 nm², to match the calculated one, to ignore its neighbours and to trap each molecule that strikes it while it's empty. Desorption follows from that by detailed balance. “At once” marks a constant over kT/h, about 10¹³ s⁻¹, where this theory fails and no spread is given. A reaction's rate is how fast an unreacted site is converted for good, if that were its only reaction. A product can fall back until its by-product leaves, or until a further step uses it up, which is assumed to take a second. Only the time that a site spends unreacted is counted, so a rate can exceed that step's. A reaction with no barrier, whose product lies below the bound molecule, is taken straight from the gas, with no wait as that molecule, so its rate is an upper limit. A layer's group that leaves as a molecule counts as lost only once it's in the gas. An H atom that splits off an arriving molecule on a metal is assumed not to return. The rate includes the wait for a molecule, so it can't exceed the collisions, and methods that all reach that limit may still differ on the barrier. Tunnelling, other conformers and a weakly bound molecule's free gliding are left out, so the spread isn't the whole error. These are single steps on an ideal face, and not rates of growth.", "celsius": [250, 400, 550], "pressures_Pa": {"inhibitor": 100}}, "surfaces": {"W(110)": {"is": "bare W(110)", "work_function_eV": {"r²SCAN+rVV10": 4.99}}, "Si₃N₄": {"is": "amorphous Si₃N₄ with 4.3 NH₂ and 4.3 NH per nm²", "note": "This is one patch of 1.2 nm² of one glass, whose sites differ from each other and from other patches'. Its top has tetrahedra that share an edge, which may be unusually reactive.", "slab's_band_edges_from_the_vacuum_eV": {"r²SCAN+rVV10": {"highest_filled": -4.53, "lowest_empty": -0.76}, "HSE06-D3(BJ)": {"highest_filled": -5.15, "lowest_empty": -0.75}}}}, "precursor_on_the_clean_surfaces": {"W(110)": {"cell": "1.13 nm², 64 atoms before the gas, 3×3 k-points and 510 eV", "doubts": ["Some of these results are doubtful; see the notes after them."], "whole_molecule": {"held_by": "4 bonds between its Mo and the face's W and 6 bonds between its Cl and the face's W", "shortest_distances_Å": {"its Mo to the face's W": 2.74, "its Cl to the face's W": 2.42}, "its_most_stretched_bond": "Mo–Cl, by 18%", "bader_charge_of_the_bound_molecule_e": -1.73, "binding_energy_eV": {"r²SCAN+rVV10": -6.79, "rev-vdW-DF2": -6.19, "optB88-vdW": -6.05, "spread": "0.74 eV (11%)"}, "vibrations": "calculated", "desorption": {"log10_prefactor_per_second_at_400_C": 18.0, "log10_rate_constant_per_second": {"r²SCAN+rVV10": [-46.1, -31.8, -22.7], "rev-vdW-DF2": [-40.3, -27.3, -19.1], "optB88-vdW": [-39.0, -26.3, -18.2], "spread": [7.1, 5.5, 4.5]}}}, "fastest_reaction_by_r²SCAN+rVV10_at_400_C": {"equation": "MoCl₅ → MoCl₄* + Cl*", "doubts": ["Some of these results are doubtful; see the notes after them."], "sort": "scission of its Mo–Cl bond", "lengths_at_its_top_Å": {"Mo–Cl, parting": 2.69}, "bader_charge_of_the_gas's_atoms_at_its_end_e": -1.92, "vibrations": "calculated", "log10_prefactor_per_second_at_400_C": 12.5, "notes_on_the_results": {"doubts": ["By r²SCAN+rVV10 at 400 °C its product mostly falls back, so its rate rests on the assumed further step, and would be higher if that is quicker, as when its parts move apart on the metal or one of them desorbs."]}}, "notes_on_the_results": {"doubts": ["The search for poses also met a reacted state (MoCl₅ → MoCl₃* + Cl* + Cl*) at about -7.4 eV in r²SCAN+rVV10, below the bound molecule and every product on the surface that is given. No path to it is given, so the molecule may be held more firmly than these values and rates suggest."]}}, "Si₃N₄": {"cell": "1.16 nm², 105 atoms before the gas, 1×1 k-points and 510 eV", "doubts": ["Some of these results are doubtful; see the notes after them."], "whole_molecule": {"held_by": "1 bond between its Mo and the face's N and 2 hydrogen bonds between its Cl and the face's H", "shortest_distances_Å": {"its Mo to the face's N": 1.88, "its Cl to the face's H": 2.08}, "its_most_stretched_bond": "Mo–Cl, by 10%", "bader_charge_of_the_bound_molecule_e": -0.68, "binding_energy_eV": {"r²SCAN+rVV10": -2.49, "rev-vdW-DF2": -2.27, "optB88-vdW": -2.47, "HSE06-D3(BJ)": -2.83, "spread": "0.56 eV (22%)"}, "vibrations": "calculated", "desorption": {"log10_prefactor_per_second_at_400_C": 18.3, "log10_rate_constant_per_second": {"r²SCAN+rVV10": [-4.3, 0.8, 3.9], "rev-vdW-DF2": [-2.2, 2.4, 5.2], "optB88-vdW": [-4.1, 0.9, 4.1], "HSE06-D3(BJ)": [-7.5, -1.8]}}}, "fastest_reaction_by_r²SCAN+rVV10_at_400_C": {"equation": "N–H* + MoCl₅ → N–MoCl₄* + HCl", "sort": "exchange of its Cl with the face's N–H", "lengths_at_its_top_Å": {"N–H, parting": 3.25, "Mo–Cl, parting": 3.53, "Mo–N, forming": 1.92}, "vibrations": "calculated", "log10_prefactor_per_second_at_400_C": 12.4, "notes_on_the_results": {"doubts": ["At its path's end the HCl has given its proton to another atom, so its desorption energy includes its forming again."]}}, "other_reactions": [{"equation": "MoCl₅ → MoCl₅*, with new covalent bonds", "notes_on_the_results": {"doubts": ["At 400 °C its product mostly falls back."]}}], "notes_on_the_results": {"doubts": ["One of the face's protons moved to, or well towards, another atom under the bound molecule. The binding includes that, and no barrier to it was searched for."]}}}, "inhibitor_on_the_clean_surfaces": {"W(110)": {"cell": "1.13 nm², 64 atoms before the gas, 3×3 k-points and 570 eV", "whole_molecule": {"held_by": "2 bonds between its S and the face's W", "shortest_distances_Å": {"its S to the face's W": 2.42}, "bader_charge_of_the_bound_molecule_e": -0.23, "binding_energy_eV": {"r²SCAN+rVV10": -2.01, "rev-vdW-DF2": -1.72, "optB88-vdW": -1.67, "spread": "0.34 eV (17%)"}, "vibrations": "calculated", "desorption": {"log10_prefactor_per_second_at_400_C": 18.4, "log10_rate_constant_per_second": {"r²SCAN+rVV10": [0.2, 4.3, 6.8], "rev-vdW-DF2": [3.0, 6.5, 8.6], "optB88-vdW": [3.5, 6.8, 8.9], "spread": [3.3, 2.5, 2.1]}}}, "fastest_reaction_by_r²SCAN+rVV10_at_400_C": {"equation": "CF₃C₂H₄SH → C₃H₄F₃S* + H*, by S–H scission", "doubts": ["Some of these results are doubtful; see the notes after them."], "sort": "scission of its S–H bond", "bader_charge_of_the_gas's_atoms_at_its_end_e": -1.09, "vibrations": "calculated", "notes_on_the_results": {"doubts": ["No barrier was found on the path to its product, so its rate is an upper limit."]}}, "other_reactions": [{"equation": "CF₃C₂H₄SH → C₃H₄F₃S* + H*, by C–H scission", "doubts": ["Some of these results are doubtful; see the notes after them."], "notes_on_the_results": {"doubts": ["Its reaction energy is that of a lower form of the product, to which no way was calculated."]}}]}, "Si₃N₄": {"cell": "1.16 nm², 105 atoms before the gas, 1×1 k-points and 570 eV", "whole_molecule": {"held_by": "1 hydrogen bond between its H and the face's N and 1 hydrogen bond between its S and the face's H", "shortest_distances_Å": {"its H to the face's N": 2.03, "its S to the face's H": 2.59}, "bader_charge_of_the_bound_molecule_e": -0.05, "binding_energy_eV": {"r²SCAN+rVV10": -0.79, "rev-vdW-DF2": -0.72, "optB88-vdW": -0.88, "HSE06-D3(BJ)": -0.86, "ωB97M-V": -0.78, "spread": "0.16 eV (20%)"}, "vibrations": "calculated", "desorption": {"log10_prefactor_per_second_at_400_C": 17.3, "log10_rate_constant_per_second": {"r²SCAN+rVV10": [10.9, 12.4, "at once"], "rev-vdW-DF2": [11.6, 12.9, "at once"], "optB88-vdW": [10.1, 11.7, 12.7], "HSE06-D3(BJ)": [10.2, 11.8, 12.8], "ωB97M-V": [11.0, 12.5, "at once"], "spread": [1.2, null]}}}, "fastest_reaction_by_r²SCAN+rVV10_at_400_C": {"equation": "NH₂* + CF₃C₂H₄SH → C₃H₄F₃S* + NH₃", "sort": "condensation of its S–H with the face's N–H group", "lengths_at_its_top_Å": {"S–H, parting": 2.39, "H–N, forming": 1.02, "Si–S, forming": 2.79}, "reaction_energy_with_the_by_product_in_the_gas_eV": {"r²SCAN+rVV10": -0.35, "rev-vdW-DF2": -0.35, "optB88-vdW": -0.44, "HSE06-D3(BJ)": -0.45, "ωB97M-V": -0.36, "spread": "0.10 eV (29%)"}, "desorption_barrier_of_the_by_product_eV": {"r²SCAN+rVV10": 0.54, "rev-vdW-DF2": 0.51, "optB88-vdW": 0.57, "HSE06-D3(BJ)": 0.55, "ωB97M-V": 0.54, "spread": "0.06 eV (11%)"}, "vibrations": "calculated", "log10_prefactor_per_second_at_400_C": 11.6}, "other_reactions": [{"equation": "CF₃C₂H₄SH → C₃H₄F₃S* + H*, by S–H scission, opening one of the face's Si–N bonds", "notes_on_the_results": {"doubts": ["At 400 °C its product mostly falls back."]}}]}}, "inhibitor_layers": {"W(110)": {"form": "a layer of C₃H₄SF₃ from CF₃C₂H₄SH, held by S–W bonds (CF₃C₂H₄SH → C₃H₄SF₃* + ½ H₂)", "doubts": ["Some of these results are doubtful; see the notes after them."], "molecules_in_the_cell": 9, "molecules_per_nm2": 6.1, "height_Å": 7.0, "bonds_to_the_face": {"S–W": {"for_each_molecule": 2.8, "mean_Å": 2.53}}, "share_of_the_face_hidden_from_above": 1.0, "widest_opening_from_above_Å": 0.0, "widest_opening_with_one_missing_Å": 2.8, "energy_of_adding_the_first_eV": {"r²SCAN+rVV10": -2.66, "rev-vdW-DF2": -2.43, "optB88-vdW": -2.4, "spread": "0.26 eV (10%)"}, "loss_by_heat": {"equation": "C₃H₄F₃S* → C₃H₄F₃* + S*", "doubts": ["Some of these results are doubtful; see the notes after them."], "reaction_energy_eV": {"r²SCAN+rVV10": -0.46, "rev-vdW-DF2": -0.43, "optB88-vdW": -0.35, "spread": "0.11 eV (24%)"}, "vibrations": "calculated and estimated", "log10_rate_of_crossing_its_top_per_molecule_per_second": {"r²SCAN+rVV10": [8.4, 9.5, 10.1], "rev-vdW-DF2": [8.4, 9.5, 10.1], "optB88-vdW": [8.0, 9.1, 9.9], "spread": [0.4, 0.4, 0.2]}, "notes_on_the_results": {"doubts": ["By r²SCAN+rVV10 at 400 °C its product mostly falls back, so its rate of crossing is an upper limit on its decomposing by this path.", "In C₃H₄F₃S* → C₃H₄F₃* + S* nothing was followed to the gas. Its products were reached by no joined path, and may still lie far above their lowest places. So the molecule may decompose nearly as fast as it crosses that top.", "Its reaction energy is that of a lower form of the product, to which no way was calculated.", "The layer is crowded, in that its weakest molecule gains 0.9 eV less than a lone one in r²SCAN+rVV10. Any one molecule's loss can relieve that, so a fast loss may only thin the layer.", "The products of C₃H₄F₃S* → C₃H₄F₃* + S* were found at another of the layer's molecules than its top, and are listed with the first one's numbers."]}}, "notes_on_the_results": {"doubts": ["The program warned of the cell with 7 molecules (density in vacuum).", "The program warned of the cell with 9 molecules (density in vacuum).", "The program warned of the cell with 10 molecules (density in vacuum).", "The program warned of the layer with a hole (density in vacuum)."]}}, "Si₃N₄": {"form": "a layer of C₃H₄SF₃ from CF₃C₂H₄SH, held by S–Si bonds, in place of some of the face's NH₂ (CF₃C₂H₄SH + NH₂* → C₃H₄SF₃* + NH₃)", "molecules_in_the_cell": 4, "molecules_per_nm2": 3.4, "height_Å": 4.1, "bonds_to_the_face": {"S–Si": {"for_each_molecule": 1.0, "mean_Å": 2.15}}, "share_of_the_face_hidden_from_above": 0.9, "widest_opening_with_one_missing_Å": 4.4, "face's_protons_left_in_the_cell": {"N–H": 7}, "energy_of_adding_the_first_eV": {"optB88-vdW": -0.51, "HSE06-D3(BJ)": -0.56, "ωB97M-V": -0.43}, "loss_by_heat": {"equation": "C₃H₄F₃S* → C₃H₃F₃ + S* + H*", "doubts": ["Some of these results are doubtful; see the notes after them."], "reaction_energy_with_the_by_product_in_the_gas_eV": {"rev-vdW-DF2": 1.46, "optB88-vdW": 1.62, "HSE06-D3(BJ)": 1.61, "ωB97M-V": 1.63}, "vibrations": "calculated", "log10_rate_per_molecule_per_second": {"r²SCAN+rVV10": [-4.9, -0.9, 1.7], "rev-vdW-DF2": [-3.8, 0.0, 2.4], "optB88-vdW": [-3.9, -0.1, 2.3], "HSE06-D3(BJ)": [-6.4, -2.0, 0.7], "ωB97M-V": [-8.5, -3.7, -0.6], "spread": [4.7, 3.7, 3.0]}, "notes_on_the_results": {"doubts": ["The layer is crowded, in that its weakest molecule gains 0.5 eV less than a lone one in r²SCAN+rVV10. Any one molecule's loss can relieve that, so a fast loss may only thin the layer."]}}, "notes_on_the_results": {"doubts": ["By r²SCAN+rVV10 this form wouldn't be taken up in 100 s at 100 Pa and then stay for a second, between 100 and 300 °C, so the layer may not form."]}}}, "precursor_on_a_full_layer": {"W(110)": {"note": "These take the layer as given, though r²SCAN+rVV10 doesn't show it to stay at 250 or 400 or 550 °C.", "cell": "1.48 nm², with 183 atoms in the slab and its layer, 2×2 k-points and a cutoff of 570 eV", "whole_molecule": {"held_by": "no bond or hydrogen bond, going by distances", "shortest_distances_Å": {"its Mo to an inhibitor's F": 3.55}, "height_of_its_Mo_above_the_undisturbed_layer's_highest_heavy_atom_Å": 3.3, "bader_charge_of_the_bound_molecule_e": -0.13, "binding_energy_eV": {"r²SCAN+rVV10": -0.39, "rev-vdW-DF2": -0.29, "optB88-vdW": -0.46, "spread": "0.17 eV (44%)"}, "vibrations": "estimated", "desorption": {"log10_rate_constant_per_second": {"r²SCAN+rVV10": ["at once", "at once", "at once"], "rev-vdW-DF2": ["at once", "at once", "at once"], "optB88-vdW": ["at once", "at once", "at once"]}}}}, "Si₃N₄": {"note": "These take the layer as given, though r²SCAN+rVV10 doesn't show it to stay at 250 or 400 or 550 °C.", "cell": "1.16 nm², with 137 atoms in the slab and its layer, 1×1 k-points and a cutoff of 570 eV", "not_searched": ["The clean face's reaction MoCl₅ → MoCl₅*, with new covalent bonds wasn't searched here."], "whole_molecule": {"held_by": "no bond or hydrogen bond, going by distances", "shortest_distances_Å": {"its Mo to an inhibitor's F": 3.01}, "height_of_its_Mo_above_the_undisturbed_layer's_highest_heavy_atom_Å": 0.5, "bader_charge_of_the_bound_molecule_e": 0.01, "binding_energy_eV": {"r²SCAN+rVV10": -0.67, "rev-vdW-DF2": -0.52, "optB88-vdW": -0.79, "HSE06-D3(BJ)": -0.59, "spread": "0.27 eV (40%)"}, "vibrations": "estimated", "desorption": {"log10_prefactor_per_second_at_400_C": 16.5, "log10_rate_constant_per_second": {"r²SCAN+rVV10": [11.5, 12.6, "at once"], "rev-vdW-DF2": [12.9, "at once", "at once"], "optB88-vdW": [10.3, 11.7, 12.6], "HSE06-D3(BJ)": [12.2, "at once", "at once"], "spread": [2.6, null, null]}}}, "fastest_reaction_by_r²SCAN+rVV10_at_400_C": {"equation": "[C₃H₄F₃S]* + MoCl₅ → Cl* + [C₃H₄F₃S]MoCl₄, where the inhibitor's group is in square brackets", "doubts": ["Some of these results are doubtful; see the notes after them."], "sort": "an attack at the S that anchors the inhibitor, with a ligand going to the face's Si", "lengths_at_its_top_Å": {"Mo–Cl, parting": 2.51, "S–Si, parting": 2.62, "Mo–S, forming": 2.35, "Cl–Si, forming": 2.37}, "reaction_energy_with_the_by_product_in_the_gas_eV": {"r²SCAN+rVV10": -0.39, "rev-vdW-DF2": -0.37, "optB88-vdW": -0.22, "HSE06-D3(BJ)": -0.37, "spread": "0.17 eV (44%)"}, "desorption_barrier_of_the_by_product_eV": {"r²SCAN+rVV10": 0.8, "rev-vdW-DF2": 0.63, "optB88-vdW": 1.03, "HSE06-D3(BJ)": 0.72, "spread": "0.40 eV (50%)"}, "vibrations": "estimated", "log10_prefactor_per_second_at_400_C": 10.7, "notes_on_the_results": {"doubts": ["Its saddle wasn't followed down to the reactants and the products.", "Its saddle is so flat that the precursor's and the reacting atoms' vibrations show no unstable mode, so it may be only a shoulder."]}}}}, "precursor_on_a_layer_with_one_molecule_missing": {"W(110)": {"note": "These take the layer as given, though r²SCAN+rVV10 doesn't show it to stay at 250 or 400 or 550 °C.", "cell": "1.48 nm², with 172 atoms in the slab and its layer, 2×2 k-points and a cutoff of 570 eV", "not_searched": ["The products of scission of its Mo–Cl bond didn't keep their bonds as DFT relaxed them."], "whole_molecule": {"held_by": "no bond or hydrogen bond, going by distances", "shortest_distances_Å": {"its Cl to an inhibitor's F": 3.12}, "height_of_its_Mo_above_the_undisturbed_layer's_highest_heavy_atom_Å": 2.2, "bader_charge_of_the_bound_molecule_e": -0.22, "binding_energy_eV": {"r²SCAN+rVV10": -0.57, "optB88-vdW": -0.65}, "vibrations": "estimated", "desorption": {"log10_rate_constant_per_second": {"r²SCAN+rVV10": [12.7, "at once", "at once"], "rev-vdW-DF2": ["at once", "at once", "at once"], "optB88-vdW": [12.0, 13.1, "at once"]}}}, "notes_on_the_results": {"doubts": ["The whole precursor binds more strongly once it has entered between the inhibitors, which is listed as a reaction.", "The search met a form of the layer that lies 0.39 eV below the one that it was given, and its energies count from that."]}}, "Si₃N₄": {"note": "These take the layer as given, though r²SCAN+rVV10 doesn't show it to stay at 250 or 400 or 550 °C.", "cell": "1.16 nm², with 129 atoms in the slab and its layer, 1×1 k-points and a cutoff of 570 eV", "not_searched": ["The clean face's reaction MoCl₅ → MoCl₅*, with new covalent bonds wasn't searched here."], "whole_molecule": {"held_by": "bonding of its Mo to the face's N and hydrogen bonding of its Cl to the face's H", "shortest_distances_Å": {"its Cl to the face's H": 2.45, "its Mo to the face's N": 2.43}, "height_of_its_Mo_above_the_undisturbed_layer's_highest_heavy_atom_Å": -1.8, "bader_charge_of_the_bound_molecule_e": -0.29, "binding_energy_eV": {"r²SCAN+rVV10": -1.09, "rev-vdW-DF2": -0.94, "optB88-vdW": -1.23, "HSE06-D3(BJ)": -1.16, "spread": "0.29 eV (27%)"}, "vibrations": "estimated", "desorption": {"log10_prefactor_per_second_at_400_C": 18.3, "log10_rate_constant_per_second": {"r²SCAN+rVV10": [8.5, 10.7, 12.1], "rev-vdW-DF2": [11.9, 13.0], "optB88-vdW": [7.2, 9.7, 11.2], "HSE06-D3(BJ)": [7.9, 10.2, 11.7]}}}, "other_reactions": [{"equation": "[C₃H₄F₃S]* + MoCl₅ → Cl* + [C₃H₄F₃S]MoCl₄, where the inhibitor's group is in square brackets", "r²SCAN+rVV10": {"reaction_energy_with_the_by_product_in_the_gas_eV": -0.22}, "notes_on_the_results": {"doubts": ["The search met a form of the layer that lies 0.16 eV below the one that it was given, and its energies count from that."]}}], "notes_on_the_results": {"doubts": ["The search met a form of the layer that lies 0.16 eV below the one that it was given, and its energies count from that."]}}}, "comparison": {"about": "These are calculated steps on ideal slabs, and no forecast of whether or where a film grows, even where the methods agree. A rule that we built on such steps called 22 of 50 published cases of selective deposition rightly (44%), where always saying “no selectivity” gets 25. What follows comes from the same states as the rates above. The precursor's uptake is how often an empty site gains it for at least a second. Where the bound molecule stays that long, every collision is assumed to count, less any that a calculated saddle before that state turns back. Otherwise it's the collisions times the chance of its likeliest reaction that leaves its central atom there. It has a range where a product can fall back or carry that atom off, or where the whole molecule, if it ignored its neighbours, would fill most sites but leaves within a second, as the further step that uses that state up takes a second or no time. Where r²SCAN+rVV10 has a by-product leave within that second, its calculated exit is the further step, and gives no range. By our own criterion the inhibitor stays where a lone molecule takes the layer's form within 100 s at 100 Pa, and then can't return to the gas within a second. A form that loses an H to a metal, or an acidic one to a bare metallic nitride's N or a metal's adsorbed O (whose hop to the metal is assumed), stays instead unless it's over 0.2 eV uphill in free energy, with that H adsorbed or gone as H₂ at 0.1 Pa, and always where we lack the H's energy. The layer is then taken to be complete, unless heat removes one of its molecules, or takes one over the top of a scission on a metal (other than a β hydrogen's), within a second, which may only thin it, and the precursor then has no rate. Nor has it where a form that wouldn't last crosses such a top, or loses one of two fragments other than H, sooner than it returns to the gas. Otherwise, where no form stays the surface is taken to be clean, though a few molecules may still break there, and where only another form does, whose layer wasn't calculated, the precursor has no rate. A layer is full by our own cut-off on what a further molecule gains, and a missing molecule's site is as it was before the inhibitor came. Further bonds, cross-links and reactions of a molecule's leftover ligands are left out, and only a few sorts of loss were searched. A form that has given off a by-product is assumed not to return, though on a hydroxylated oxide it might, by taking a neighbouring OH's proton.", "the_inhibitor's_fate": {"W(110)": {"r²SCAN+rVV10": ["thins or decomposes", "thins or decomposes", "thins or decomposes"], "rev-vdW-DF2": ["thins or decomposes", "thins or decomposes", "thins or decomposes"], "optB88-vdW": ["thins or decomposes", "thins or decomposes", "thins or decomposes"]}, "Si₃N₄": {"r²SCAN+rVV10": ["reacts too slowly to stay", "reacts too slowly to stay", "reacts too slowly to stay"], "rev-vdW-DF2": ["reacts too slowly to stay", "reacts too slowly to stay", "reacts too slowly to stay"], "optB88-vdW": ["reacts too slowly to stay", "reacts too slowly to stay", "thins or decomposes"], "HSE06-D3(BJ)": ["reacts too slowly to stay", "reacts too slowly to stay", "thins or decomposes"], "ωB97M-V": ["reacts too slowly to stay", "reacts too slowly to stay", "reacts too slowly to stay"]}}, "log10_of_the_precursor's_uptake_on_W(110)_over_that_on_Si₃N₄": {"without the inhibitor": {"r²SCAN+rVV10": [0.0, 0.1, 0.5], "rev-vdW-DF2": [0.0, 0.5, "0.4 to 1.4"], "optB88-vdW": [0.0, 0.0]}}, "at_400_C": {"the inhibitor": "By r²SCAN+rVV10, on W(110) the inhibitor thins or decomposes, and on Si₃N₄ it reacts too slowly to stay. On W(110) heat breaks up a better-held molecule of the layer in very roughly 10^-9 s (C₃H₄F₃S* → C₃H₄F₃* + S*, -0.5 eV), though its fragments may rejoin. What that leaves can differ from the calculated gap. On Si₃N₄ the inhibitor would react in about 10^2.9 s, so a longer dose or a slightly lower barrier would leave some of it.", "without the inhibitor": "By r²SCAN+rVV10, on W(110) the precursor binds by 6.8 eV and stays, and is assumed to be taken up at every collision, which is an upper limit, as any barrier on its way in is left out. On Si₃N₄ the precursor is taken up by reacting (N–H* + MoCl₅ → N–MoCl₄* + HCl), at about 10^4 s⁻¹. On Si₃N₄ that uptake is an empty site's, but most sites hold the whole molecule, and so react at about 10^2 s⁻¹. Its calculated uptake is within tenfold on the two by all 3 methods. It's over 1 s⁻¹ on both by all 3 methods."}}, "run_times": {"about": "Measured hours of all the calculations that this pair draws on, most of which other records share. A card is a GPU.", "programs": ["dft", "dft", "PET-MAD-S 1.6.0", "dft-python", "simple-dftd3 1.7"], "r²SCAN+rVV10": {"core_hours": 1465.64}, "rev-vdW-DF2": {"core_hours": 280.83}, "optB88-vdW": {"core_hours": 226.74}, "HSE06-D3(BJ)": {"core_hours": 64.13, "card_hours": 0.07}, "ωB97M-V": {"core_hours": 69.34, "card_hours": 0.01}, "searches, and other runs": {"core_hours": 745.76, "card_hours": 0.23}}}